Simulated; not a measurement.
{"formula": "Rb2(N3)I", "space_group": "P4/mbm", "property": "Bader charges", "method": {"name": "r²SCAN+rVV10, with Bader's analysis of the density", "program": "our DFT code", "known_error": "In our tests on over 100 crystals, our DFT code's and VASP's mean charges of an element differed by 0.01 e in the median, and by about 0.3 e at most, in perchlorates, where our DFT code's match a calculation with all the electrons."}, "notes": ["Sites are numbered by element in the order of the structure's list, and are given only where an element's atoms differ by 0.05 e or more.", "A Bader charge is not an oxidation state: in a salt it's usually smaller, and in an alloy it also counts how the atoms share the space.", "Our own script averages the atoms' charges, and gives any maximum of the density on a bond between two like atoms of a non-metal or metalloid to those atoms.", "The values leave out spin–orbit coupling.", "The remaining notes are on the crystal's structure and ground state.", "r²SCAN makes azides too stable beside N₂. So an azide can seem stable though the real one would release energy by giving off N₂.", "The gap in r²SCAN+rVV10 is typically 20 to 30% too narrow, by our tests.", "With spin–orbit coupling a gap in r²SCAN+rVV10 is usually too narrow, so it needn't be nearer the real one than the gap without."], "structure": {"cell": {"a": 6.218, "c": 7.924}, "sites": [["Rb", "4e", 0, 0, 0.2631], ["N", "2c", 0, 0.5, 0.5], ["N", "4h", 0.1339, 0.6339, 0.5], ["I", "2d", 0, 0.5, 0]], "relaxed_in": "r²SCAN+rVV10", "starting_structure": "a calculated one from the Materials Project"}, "values": {"mean_charges_e": {"Rb": 0.84, "N": -0.29, "I": -0.8}, "charges_of_unlike_sites_e": {"N1": -0.25, "N2": -0.32}, "mean_basin_volumes_Å3": {"Rb": 27.4, "N": 15.1, "I": 53.1}}, "ground_state": {"method": "r²SCAN+rVV10", "program": "our DFT code", "energy_above_hull_meV_per_atom": 0, "magnetic_order": "none"}, "run_times": {"this_property": ["Our DFT code, r²SCAN+rVV10 single point with Bader charges (12 atoms, 150 k-points): 19 s on 4 vCPUs (AMD EPYC)."]}}